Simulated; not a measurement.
{"series": "on α-cristobalite SiO₂(101) with 4.9 single silanols per nm²: first Si(nPr)Cl₃ binds at O–H and loses Cl as HCl; and in this step H₂O replaces the grafted group's Cl with OH, releasing HCl, with or without a helper, whose own adsorption counts in energies from the gas", "what_changes": "the helping molecule", "about": "These values are gathered from the members' own records, and the series may have further members that aren't given here. A pair of members is compared in the methods that have both. The methods disagree on it if two put it in opposite orders, each by more than any stated margin, and it's otherwise too close to tell if one is within that margin. Signs are counted likewise. A percentage is null where the mean size is within the margin. Agreement between methods doesn't show that they're right.", "quantities": [{"quantity": "the barrier from the lowest earlier minimum on the surface to the saddle, in eV", "methods_and_checks": ["Plane-wave PAW DFT on slabs in the DFT code, with no zero-point terms. A learned potential proposed the structures, r²SCAN+rVV10 converged them, and any other method is a single point on those. This sort of step missed our check against measurements. Against 4 measured apparent activation energies, of silanes with silica's OH and of water with Al–CH₃, with zero-point terms added, r²SCAN+rVV10 was off by 0.27 eV on average (31% of their mean size), and too low in 2. On the same structures the error was 0.26 eV (30%) in HSE06-D3(BJ), 0.28 eV (33%) in rev-vdW-DF2, 0.48 eV (56%) in RPBE. Of 5 differences over 0.3 eV between those cases, r²SCAN+rVV10 had the right sign in 3, and was off by 0.45 eV (55%) on average. One reference was measured in supercritical CO₂, and one is our slope through two measured rates. No barrier of a metal precursor, or on a nitride, was checked. As a rough test of energies, one molecule's ligand exchanges in r²SCAN+rVV10 released this share of a whole cycle's measured heat, which includes the film's condensation: 72% for Al₂O₃. RPBE has no dispersion term, so can put a state that dispersion binds, as it does a large adsorbed molecule, far too high. The methods' agreement is therefore also counted without it. A value “on a cluster” is a hybrid's on the slab, corrected to the named method on a cluster that is cut from it, and so isn't independent of that hybrid's."], "members": [{"member": "none", "r²SCAN+rVV10": 0.78, "CCSD(T) on a cluster": 0.86, "HSE06-D3(BJ)": 0.83, "rev-vdW-DF2": 0.82, "RPBE": 0.95, "ωB97M-V": 0.76}, {"member": "one H₂O from the gas, which passes the proton on", "note": "Its own record lists a doubt.", "r²SCAN+rVV10": 0.93, "CCSD(T) on a cluster": 1.05, "HSE06-D3(BJ)": 0.95, "rev-vdW-DF2": 0.94, "RPBE": 1.01, "ωB97M-V": 0.96}], "agreement": {"margin": 0.03, "all methods but CCSD(T) on a cluster and RPBE": {"on_each_member's_sign": {"agree": 2, "disagree": 0}, "on_each_pair's_order": {"agree": 1, "disagree": 0}}, "all methods": {"on_each_member's_sign": {"agree": 2, "disagree": 0}, "on_each_pair's_order": {"agree": 1, "disagree": 0}}, "HSE06-D3(BJ) against r²SCAN+rVV10": {"on_each_member's_sign": {"agree": 2, "disagree": 0}, "on_each_pair's_order": {"agree": 1, "disagree": 0}, "mean_difference": 0.035, "mean_absolute_difference_as_percent_of_the_mean_size": 4.1, "mean_absolute_difference_in_changes_between_members_as_percent_of_their_mean_size": 20.0}, "rev-vdW-DF2 against r²SCAN+rVV10": {"on_each_member's_sign": {"agree": 2, "disagree": 0}, "on_each_pair's_order": {"agree": 1, "disagree": 0}, "mean_difference": 0.025, "mean_absolute_difference_as_percent_of_the_mean_size": 2.9, "mean_absolute_difference_in_changes_between_members_as_percent_of_their_mean_size": 20.0}, "ωB97M-V against r²SCAN+rVV10": {"on_each_member's_sign": {"agree": 2, "disagree": 0}, "on_each_pair's_order": {"agree": 1, "disagree": 0}, "mean_difference": 0.005, "mean_absolute_difference_as_percent_of_the_mean_size": 2.9, "mean_absolute_difference_in_changes_between_members_as_percent_of_their_mean_size": 33.3}, "CCSD(T) on a cluster against r²SCAN+rVV10": {"on_each_member's_sign": {"agree": 2, "disagree": 0}, "on_each_pair's_order": {"agree": 1, "disagree": 0}, "mean_difference": 0.1, "mean_absolute_difference_as_percent_of_the_mean_size": 11.7, "mean_absolute_difference_in_changes_between_members_as_percent_of_their_mean_size": 26.7}, "RPBE against r²SCAN+rVV10": {"on_each_member's_sign": {"agree": 2, "disagree": 0}, "on_each_pair's_order": {"agree": 1, "disagree": 0}, "mean_difference": 0.125, "mean_absolute_difference_as_percent_of_the_mean_size": 14.6, "mean_absolute_difference_in_changes_between_members_as_percent_of_their_mean_size": 60.0}}}, {"quantity": "the largest rise on the whole way from the reactants to the products, any desorption included, in eV", "methods_and_checks": ["Plane-wave PAW DFT on slabs in the DFT code, with no zero-point terms. A learned potential proposed the structures, r²SCAN+rVV10 converged them, and any other method is a single point on those. This sort of step missed our check against measurements. Against 4 measured apparent activation energies, of silanes with silica's OH and of water with Al–CH₃, with zero-point terms added, r²SCAN+rVV10 was off by 0.27 eV on average (31% of their mean size), and too low in 2. On the same structures the error was 0.26 eV (30%) in HSE06-D3(BJ), 0.28 eV (33%) in rev-vdW-DF2, 0.48 eV (56%) in RPBE. Of 5 differences over 0.3 eV between those cases, r²SCAN+rVV10 had the right sign in 3, and was off by 0.45 eV (55%) on average. One reference was measured in supercritical CO₂, and one is our slope through two measured rates. No barrier of a metal precursor, or on a nitride, was checked. As a rough test of energies, one molecule's ligand exchanges in r²SCAN+rVV10 released this share of a whole cycle's measured heat, which includes the film's condensation: 72% for Al₂O₃. RPBE has no dispersion term, so can put a state that dispersion binds, as it does a large adsorbed molecule, far too high. The methods' agreement is therefore also counted without it. A value “on a cluster” is a hybrid's on the slab, corrected to the named method on a cluster that is cut from it, and so isn't independent of that hybrid's."], "members": [{"member": "none", "r²SCAN+rVV10": 0.78, "CCSD(T) on a cluster": 0.86, "HSE06-D3(BJ)": 0.83, "rev-vdW-DF2": 0.82, "RPBE": 0.95, "ωB97M-V": 0.76}, {"member": "one H₂O from the gas, which passes the proton on", "note": "Its own record lists a doubt.", "r²SCAN+rVV10": 1.02, "CCSD(T) on a cluster": 1.05, "HSE06-D3(BJ)": 0.98, "rev-vdW-DF2": 0.94, "RPBE": 1.01, "ωB97M-V": 0.96}], "agreement": {"margin": 0.03, "all methods but CCSD(T) on a cluster and RPBE": {"on_each_member's_sign": {"agree": 2, "disagree": 0}, "on_each_pair's_order": {"agree": 1, "disagree": 0}}, "all methods": {"on_each_member's_sign": {"agree": 2, "disagree": 0}, "on_each_pair's_order": {"agree": 1, "disagree": 0}}, "HSE06-D3(BJ) against r²SCAN+rVV10": {"on_each_member's_sign": {"agree": 2, "disagree": 0}, "on_each_pair's_order": {"agree": 1, "disagree": 0}, "mean_difference": 0.005, "mean_absolute_difference_as_percent_of_the_mean_size": 5.0, "mean_absolute_difference_in_changes_between_members_as_percent_of_their_mean_size": 37.5}, "rev-vdW-DF2 against r²SCAN+rVV10": {"on_each_member's_sign": {"agree": 2, "disagree": 0}, "on_each_pair's_order": {"agree": 1, "disagree": 0}, "mean_difference": -0.02, "mean_absolute_difference_as_percent_of_the_mean_size": 6.7, "mean_absolute_difference_in_changes_between_members_as_percent_of_their_mean_size": 50.0}, "ωB97M-V against r²SCAN+rVV10": {"on_each_member's_sign": {"agree": 2, "disagree": 0}, "on_each_pair's_order": {"agree": 1, "disagree": 0}, "mean_difference": -0.04, "mean_absolute_difference_as_percent_of_the_mean_size": 4.4, "mean_absolute_difference_in_changes_between_members_as_percent_of_their_mean_size": 16.7}, "CCSD(T) on a cluster against r²SCAN+rVV10": {"on_each_member's_sign": {"agree": 2, "disagree": 0}, "on_each_pair's_order": {"agree": 1, "disagree": 0}, "mean_difference": 0.055, "mean_absolute_difference_as_percent_of_the_mean_size": 6.1, "mean_absolute_difference_in_changes_between_members_as_percent_of_their_mean_size": 20.8}, "RPBE against r²SCAN+rVV10": {"on_each_member's_sign": {"agree": 2, "disagree": 0}, "on_each_pair's_order": {"agree": 1, "disagree": 0}, "mean_difference": 0.08, "mean_absolute_difference_as_percent_of_the_mean_size": 10.0, "mean_absolute_difference_in_changes_between_members_as_percent_of_their_mean_size": 75.0}}}, {"quantity": "the saddle's energy from the gas, in eV", "methods_and_checks": ["Plane-wave PAW DFT on slabs in the DFT code, with no zero-point terms. A learned potential proposed the structures, r²SCAN+rVV10 converged them, and any other method is a single point on those. This sort of step missed our check against measurements. Against 4 measured apparent activation energies, of silanes with silica's OH and of water with Al–CH₃, with zero-point terms added, r²SCAN+rVV10 was off by 0.27 eV on average (31% of their mean size), and too low in 2. On the same structures the error was 0.26 eV (30%) in HSE06-D3(BJ), 0.28 eV (33%) in rev-vdW-DF2, 0.48 eV (56%) in RPBE. Of 5 differences over 0.3 eV between those cases, r²SCAN+rVV10 had the right sign in 3, and was off by 0.45 eV (55%) on average. One reference was measured in supercritical CO₂, and one is our slope through two measured rates. No barrier of a metal precursor, or on a nitride, was checked. As a rough test of energies, one molecule's ligand exchanges in r²SCAN+rVV10 released this share of a whole cycle's measured heat, which includes the film's condensation: 72% for Al₂O₃. RPBE has no dispersion term, so can put a state that dispersion binds, as it does a large adsorbed molecule, far too high. The methods' agreement is therefore also counted without it. A value “on a cluster” is a hybrid's on the slab, corrected to the named method on a cluster that is cut from it, and so isn't independent of that hybrid's."], "members": [{"member": "none", "r²SCAN+rVV10": 0.04, "CCSD(T) on a cluster": 0.19, "HSE06-D3(BJ)": 0.1, "rev-vdW-DF2": 0.12, "RPBE": 0.5, "ωB97M-V": 0.08}, {"member": "one H₂O from the gas, which passes the proton on", "note": "Its own record lists a doubt.", "r²SCAN+rVV10": -0.34, "CCSD(T) on a cluster": -0.05, "HSE06-D3(BJ)": -0.2, "rev-vdW-DF2": -0.19, "RPBE": 0.54, "ωB97M-V": -0.16}], "agreement": {"margin": 0.03, "all methods but CCSD(T) on a cluster and RPBE": {"on_each_member's_sign": {"agree": 2, "disagree": 0}, "on_each_pair's_order": {"agree": 1, "disagree": 0}}, "all methods": {"on_each_member's_sign": {"agree": 1, "disagree": 1}, "on_each_pair's_order": {"agree": 0, "disagree": 1}}, "HSE06-D3(BJ) against r²SCAN+rVV10": {"on_each_member's_sign": {"agree": 2, "disagree": 0}, "on_each_pair's_order": {"agree": 1, "disagree": 0}, "mean_difference": 0.1, "mean_absolute_difference_as_percent_of_the_mean_size": 52.6, "mean_absolute_difference_in_changes_between_members_as_percent_of_their_mean_size": 21.1}, "rev-vdW-DF2 against r²SCAN+rVV10": {"on_each_member's_sign": {"agree": 2, "disagree": 0}, "on_each_pair's_order": {"agree": 1, "disagree": 0}, "mean_difference": 0.115, "mean_absolute_difference_as_percent_of_the_mean_size": 60.5, "mean_absolute_difference_in_changes_between_members_as_percent_of_their_mean_size": 18.4}, "ωB97M-V against r²SCAN+rVV10": {"on_each_member's_sign": {"agree": 2, "disagree": 0}, "on_each_pair's_order": {"agree": 1, "disagree": 0}, "mean_difference": 0.11, "mean_absolute_difference_as_percent_of_the_mean_size": 57.9, "mean_absolute_difference_in_changes_between_members_as_percent_of_their_mean_size": 36.8}, "CCSD(T) on a cluster against r²SCAN+rVV10": {"on_each_member's_sign": {"agree": 2, "disagree": 0}, "on_each_pair's_order": {"agree": 1, "disagree": 0}, "mean_difference": 0.22, "mean_absolute_difference_as_percent_of_the_mean_size": 115.8, "mean_absolute_difference_in_changes_between_members_as_percent_of_their_mean_size": 36.8}, "RPBE against r²SCAN+rVV10": {"on_each_member's_sign": {"agree": 1, "disagree": 1}, "on_each_pair's_order": {"agree": 0, "disagree": 1}, "mean_difference": 0.67, "mean_absolute_difference_as_percent_of_the_mean_size": 352.6, "mean_absolute_difference_in_changes_between_members_as_percent_of_their_mean_size": 110.5}}}, {"quantity": "the adsorption energy, in eV", "methods_and_checks": ["Plane-wave PAW DFT on slabs in the DFT code, with no zero-point terms. A learned potential proposed the structures, r²SCAN+rVV10 converged them, and any other method is a single point on those. This sort of step missed our check against measurements. Against 4 measured apparent activation energies, of silanes with silica's OH and of water with Al–CH₃, with zero-point terms added, r²SCAN+rVV10 was off by 0.27 eV on average (31% of their mean size), and too low in 2. On the same structures the error was 0.26 eV (30%) in HSE06-D3(BJ), 0.28 eV (33%) in rev-vdW-DF2, 0.48 eV (56%) in RPBE. Of 5 differences over 0.3 eV between those cases, r²SCAN+rVV10 had the right sign in 3, and was off by 0.45 eV (55%) on average. One reference was measured in supercritical CO₂, and one is our slope through two measured rates. No barrier of a metal precursor, or on a nitride, was checked. As a rough test of energies, one molecule's ligand exchanges in r²SCAN+rVV10 released this share of a whole cycle's measured heat, which includes the film's condensation: 72% for Al₂O₃. RPBE has no dispersion term, so can put a state that dispersion binds, as it does a large adsorbed molecule, far too high. The methods' agreement is therefore also counted without it. A value “on a cluster” is a hybrid's on the slab, corrected to the named method on a cluster that is cut from it, and so isn't independent of that hybrid's."], "members": [{"member": "none", "r²SCAN+rVV10": -0.74, "CCSD(T) on a cluster": -0.67, "HSE06-D3(BJ)": -0.73, "rev-vdW-DF2": -0.7, "RPBE": -0.45, "ωB97M-V": -0.68}, {"member": "one H₂O from the gas, which passes the proton on", "note": "Its own record lists a doubt.", "r²SCAN+rVV10": -1.27, "CCSD(T) on a cluster": -1.09, "HSE06-D3(BJ)": -1.15, "rev-vdW-DF2": -1.12, "RPBE": -0.47, "ωB97M-V": -1.12}], "agreement": {"margin": 0.03, "all methods but CCSD(T) on a cluster and RPBE": {"on_each_member's_sign": {"agree": 2, "disagree": 0}, "on_each_pair's_order": {"agree": 1, "disagree": 0}}, "all methods": {"on_each_member's_sign": {"agree": 2, "disagree": 0}, "on_each_pair's_order": {"agree": 0, "disagree": 0, "too_close_to_tell": 1}}, "HSE06-D3(BJ) against r²SCAN+rVV10": {"on_each_member's_sign": {"agree": 2, "disagree": 0}, "on_each_pair's_order": {"agree": 1, "disagree": 0}, "mean_difference": 0.065, "mean_absolute_difference_as_percent_of_the_mean_size": 6.5, "mean_absolute_difference_in_changes_between_members_as_percent_of_their_mean_size": 20.8}, "rev-vdW-DF2 against r²SCAN+rVV10": {"on_each_member's_sign": {"agree": 2, "disagree": 0}, "on_each_pair's_order": {"agree": 1, "disagree": 0}, "mean_difference": 0.095, "mean_absolute_difference_as_percent_of_the_mean_size": 9.5, "mean_absolute_difference_in_changes_between_members_as_percent_of_their_mean_size": 20.8}, "ωB97M-V against r²SCAN+rVV10": {"on_each_member's_sign": {"agree": 2, "disagree": 0}, "on_each_pair's_order": {"agree": 1, "disagree": 0}, "mean_difference": 0.105, "mean_absolute_difference_as_percent_of_the_mean_size": 10.4, "mean_absolute_difference_in_changes_between_members_as_percent_of_their_mean_size": 17.0}, "CCSD(T) on a cluster against r²SCAN+rVV10": {"on_each_member's_sign": {"agree": 2, "disagree": 0}, "on_each_pair's_order": {"agree": 1, "disagree": 0}, "mean_difference": 0.125, "mean_absolute_difference_as_percent_of_the_mean_size": 12.4, "mean_absolute_difference_in_changes_between_members_as_percent_of_their_mean_size": 20.8}, "RPBE against r²SCAN+rVV10": {"on_each_member's_sign": {"agree": 2, "disagree": 0}, "on_each_pair's_order": {"agree": 0, "disagree": 0, "too_close_to_tell": 1}, "mean_difference": 0.545, "mean_absolute_difference_as_percent_of_the_mean_size": 54.2, "mean_absolute_difference_in_changes_between_members_as_percent_of_their_mean_size": 96.2}}}, {"quantity": "the reaction energy, in eV", "methods_and_checks": ["Plane-wave PAW DFT on slabs in the DFT code, with no zero-point terms. A learned potential proposed the structures, r²SCAN+rVV10 converged them, and any other method is a single point on those. This sort of step missed our check against measurements. Against 4 measured apparent activation energies, of silanes with silica's OH and of water with Al–CH₃, with zero-point terms added, r²SCAN+rVV10 was off by 0.27 eV on average (31% of their mean size), and too low in 2. On the same structures the error was 0.26 eV (30%) in HSE06-D3(BJ), 0.28 eV (33%) in rev-vdW-DF2, 0.48 eV (56%) in RPBE. Of 5 differences over 0.3 eV between those cases, r²SCAN+rVV10 had the right sign in 3, and was off by 0.45 eV (55%) on average. One reference was measured in supercritical CO₂, and one is our slope through two measured rates. No barrier of a metal precursor, or on a nitride, was checked. As a rough test of energies, one molecule's ligand exchanges in r²SCAN+rVV10 released this share of a whole cycle's measured heat, which includes the film's condensation: 72% for Al₂O₃. RPBE has no dispersion term, so can put a state that dispersion binds, as it does a large adsorbed molecule, far too high. The methods' agreement is therefore also counted without it. A value “on a cluster” is a hybrid's on the slab, corrected to the named method on a cluster that is cut from it, and so isn't independent of that hybrid's."], "members": [{"member": "none", "note": "In RPBE another of its products lies lower.", "r²SCAN+rVV10": -0.37, "HSE06-D3(BJ)": -0.27, "rev-vdW-DF2": -0.33, "RPBE": -0.22, "ωB97M-V": -0.36}, {"member": "one H₂O from the gas, which passes the proton on", "note": "Its own record lists a doubt.", "r²SCAN+rVV10": -0.37, "HSE06-D3(BJ)": -0.27, "rev-vdW-DF2": -0.33, "RPBE": -0.22, "ωB97M-V": -0.36}], "agreement": {"margin": 0.03, "all methods but RPBE": {"on_each_member's_sign": {"agree": 2, "disagree": 0}, "on_each_pair's_order": {"agree": 0, "disagree": 0, "too_close_to_tell": 1}}, "all methods": {"on_each_member's_sign": {"agree": 2, "disagree": 0}, "on_each_pair's_order": {"agree": 0, "disagree": 0, "too_close_to_tell": 1}}, "HSE06-D3(BJ) against r²SCAN+rVV10": {"on_each_member's_sign": {"agree": 2, "disagree": 0}, "on_each_pair's_order": {"agree": 0, "disagree": 0, "too_close_to_tell": 1}, "mean_difference": 0.1, "mean_absolute_difference_as_percent_of_the_mean_size": 27.0, "mean_absolute_difference_in_changes_between_members_as_percent_of_their_mean_size": null}, "rev-vdW-DF2 against r²SCAN+rVV10": {"on_each_member's_sign": {"agree": 2, "disagree": 0}, "on_each_pair's_order": {"agree": 0, "disagree": 0, "too_close_to_tell": 1}, "mean_difference": 0.04, "mean_absolute_difference_as_percent_of_the_mean_size": 10.8, "mean_absolute_difference_in_changes_between_members_as_percent_of_their_mean_size": null}, "ωB97M-V against r²SCAN+rVV10": {"on_each_member's_sign": {"agree": 2, "disagree": 0}, "on_each_pair's_order": {"agree": 0, "disagree": 0, "too_close_to_tell": 1}, "mean_difference": 0.01, "mean_absolute_difference_as_percent_of_the_mean_size": 2.7, "mean_absolute_difference_in_changes_between_members_as_percent_of_their_mean_size": null}, "RPBE against r²SCAN+rVV10": {"on_each_member's_sign": {"agree": 2, "disagree": 0}, "on_each_pair's_order": {"agree": 0, "disagree": 0, "too_close_to_tell": 1}, "mean_difference": 0.15, "mean_absolute_difference_as_percent_of_the_mean_size": 40.5, "mean_absolute_difference_in_changes_between_members_as_percent_of_their_mean_size": null}}}]}